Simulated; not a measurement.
{"material": "amorphous P₁₂Te₈₈", "family": "selector and phase-change alloys", "design": {"base": "Te", "second": "P", "second_percent": 12, "third": null, "third_percent": 0, "fourth": null, "fourth_percent": 0}, "nominal_atomic_percent": {"P": 12.0, "Te": 88.0}, "method": "One cell of this glass, which learned potentials quenched from the melt and DFT then relaxed. One cell's values scatter about the glass's. The melts were cooled under a load, which was chosen to bring six trial glasses near their measured densities. So fast a quench leaves more disorder than a real glass has, and the composition may really crystallise or unmix. VASP then calculated the cells in r²SCAN+rVV10 at one k-point, without spin. A cell counts as relaxed if no force is over 0.15 eV/Å. A learned potential proposes how the ions follow a strain or a field, and directions in which it slides are pinned. That can leave one cell's modulus a fifth too high. The moduli are Voigt's averages, an upper bound. Neighbours are counted within 0.4 Å of the sum of their covalent radii but not across four-membered rings, and their means are over the atoms. The mean bond length averages each kind of bond's median. The formation energy is from the elements' crystals and molecules, whose runs had their own cutoff and k-meshes, with no correction. The electrons' responses are plain r²SCAN's. The spectrum is of independent electrons on a finer mesh, with the empty bands raised by HSE06's shift. Tauc's line is fitted where α is 100,000 to 400,000 per cm. The index is at 1550 nm, from that spectrum alone. The index leaves out the defects' absorption, below the Tauc gap or under 0.25 eV in r²SCAN. A nearly gapless cell's index can be a fifth from the others'.", "check_against_measurements": {"summary": "Against measurements on chalcogenide films and glasses, this method's mean error, and its root-mean-square error in a change, were: density 3% low and 4% (32 cases, and 1 with no value); Young's modulus 14% low and 20% (32 cases); index 7% high and 11% (18 cases); dielectric constant κ 4% high and 24% (8 cases, and 2 with no value); Tauc gap 22% low and 29% (27 cases). Over amorphous materials of all sorts, they were 1% high and 2% for 50 bond lengths, and 1% high and 13% for 53 coordination numbers. Between like materials the Tauc gap did no better than predicting no change. There were too few cases to judge dielectric constant κ. No formation energy or thermal conductivity was compared.", "properties": {"density": {"bar": "met", "least_change_taken_as_resolved": "10%"}, "Young's modulus": {"bar": "missed, with an error in a change of 20%, against a bar of 13% and 44% for predicting no change", "least_change_taken_as_resolved": "22%"}, "refractive index": {"bar": "missed, with an error in a change of 11%, against a bar of 3.5% and 22% for predicting no change", "least_change_taken_as_resolved": "13%"}, "mean bond length": {"bar": "missed, with an error in a change of 2.7% among films, against a bar of 2% and 22% for predicting no change", "least_change_taken_as_resolved": "4%"}, "mean coordination number": {"bar": "missed, with an error in a change of 13% (15% among films), against a bar of 10% and 69% for predicting no change", "least_change_taken_as_resolved": "17%"}}, "failed": {"Tauc gap, between like materials": "an error in a change of 29%, against a bar of 9% and 24% for predicting no change"}}, "atoms_in_the_cell": {"P": 12, "Te": 88}, "density_g_per_cm3": 5.527, "youngs_modulus_gpa": 20.227, "mean_coordination": 2.34, "mean_bond_length_angstrom": 2.752, "formation_energy_ev_per_atom": 0.138, "refractive_index": 5.226, "tauc_gap_ev": 0.398, "bulk_modulus_gpa": 16.112, "shear_modulus_gpa": 7.835, "hse06_gap_between_levels_at_gamma_ev": 0.366, "failures": ["It gave no response to a field. Its gap in r²SCAN is under 0.25 eV, which is too narrow for a finite field."], "structure_from_the_learned_potential": {"cubic_cell_side_angstrom": 14.939, "positions_angstrom": {"P": [[1.652, 1.178, 2.737], [3.044, 7.736, 13.405], [3.712, 11.237, 9.974], [4.682, 1.571, 4.519], [3.483, 2.431, 2.871], [5.35, 11.905, 8.637], [1.559, 7.275, 0.031], [2.607, 4.155, 5.105], [3.83, 2.679, 6.242], [14.81, 6.658, 13.663], [14.227, 4.738, 14.653], [0.792, 6.709, 11.61]], "Te": [[13.247, 10.9, 5.155], [0.358, 2.625, 12.614], [8.782, 6.894, 12.198], [11.714, 12.452, 3.455], [13.209, 9.011, 14.085], [3.571, 8.775, 9.479], [14.857, 7.183, 4.714], [12.923, 1.563, 11.379], [10.341, 7.99, 4.118], [5.992, 7.977, 10.843], [8.077, 9.106, 9.104], [4.574, 2.255, 11.911], [5.325, 12.304, 14.927], [10.335, 10.793, 7.761], [6.508, 0.797, 7.636], [14.743, 8.526, 7.258], [11.531, 5.894, 5.618], [6.543, 3.228, 4.092], [1.439, 14.185, 11.248], [1.738, 12.019, 8.551], [6.86, 14.347, 13.809], [7.948, 6.879, 3.255], [6.709, 2.817, 9.578], [5.535, 14.583, 11.405], [7.174, 4.704, 12.705], [5.144, 10.139, 3.542], [1.782, 1.383, 6.928], [2.133, 10.704, 6.117], [14.733, 0.697, 14.626], [10.1, 10.454, 12.213], [9.018, 5.028, 1.413], [2.668, 13.182, 14.668], [13.71, 12.808, 7.162], [5.558, 5.023, 8.246], [5.11, 7.735, 14.8], [2.075, 8.523, 3.628], [3.074, 1.512, 14.151], [8.994, 10.848, 5.121], [13.027, 2.005, 1.391], [13.202, 3.587, 7.428], [8.321, 10.171, 2.01], [10.378, 14.612, 11.579], [10.881, 14.809, 14.282], [0.672, 10.297, 12.248], [14.46, 12.748, 12.738], [11.354, 7.594, 0.601], [13.6, 12.919, 1.454], [7.077, 11.938, 10.552], [10.558, 3.644, 3.278], [8.797, 1.337, 3.393], [9.039, 1.923, 0.087], [5.1, 1.515, 1.099], [7.754, 13.296, 5.781], [8.777, 8.683, 14.5], [13.587, 6.036, 1.816], [4.921, 5.01, 0.404], [0.051, 3.12, 3.154], [9.046, 13.166, 8.61], [13.741, 9.381, 10.196], [3.771, 12.363, 4.515], [9.216, 6.484, 8.849], [4.49, 5.685, 4.367], [2.079, 10.502, 0.344], [11.752, 11.523, 14.361], [12.894, 1.648, 5.428], [8.785, 12.864, 1.515], [5.679, 10.271, 12.699], [0.401, 10.723, 2.611], [14.452, 0.239, 9.497], [11.429, 14.763, 6.946], [3.033, 5.633, 11.995], [14.493, 4.887, 10.347], [6.349, 9.083, 5.796], [11.97, 11.515, 10.313], [12.062, 5.869, 11.426], [6.733, 13.867, 3.15], [2.254, 5.145, 1.263], [1.527, 5.276, 7.141], [11.949, 4.159, 13.597], [4.163, 7.45, 6.648], [1.43, 14.59, 4.712], [2.484, 3.638, 9.192], [10.704, 3.305, 8.828], [7.818, 5.486, 6.7], [9.456, 2.043, 6.768], [12.044, 7.573, 7.823], [4.231, 14.199, 8.311], [8.884, 2.507, 12.226]]}}, "structure_relaxed_by_dft": {"cubic_cell_side_angstrom": 15.161, "positions_angstrom": {"P": [[1.844, 1.381, 2.643], [2.984, 7.918, 13.406], [3.692, 11.514, 9.969], [4.747, 1.528, 4.58], [3.628, 2.644, 3.043], [5.368, 12.056, 8.624], [1.554, 7.558, 15.012], [2.713, 4.134, 5.21], [3.853, 2.587, 6.346], [15.043, 6.822, 13.748], [14.561, 4.934, 14.824], [0.762, 6.71, 11.68]], "Te": [[13.481, 10.933, 5.225], [0.562, 2.092, 13.14], [8.741, 7.086, 12.469], [11.63, 12.151, 3.496], [13.41, 9.108, 14.334], [3.542, 9.025, 9.619], [14.957, 7.153, 4.972], [13.237, 2.156, 11.722], [10.784, 8.062, 4.36], [5.954, 8.288, 10.964], [8.107, 9.221, 9.258], [4.611, 2.241, 12.101], [5.206, 12.576, 15.089], [10.622, 10.773, 7.951], [6.744, 0.586, 7.69], [14.976, 8.612, 7.617], [11.849, 5.964, 5.994], [6.705, 3.141, 4.202], [0.912, 14.191, 10.916], [1.723, 12.199, 8.455], [6.905, 14.537, 14.013], [8.267, 7.111, 3.652], [6.692, 2.619, 9.679], [5.707, 14.824, 11.581], [7.213, 4.778, 12.839], [5.028, 9.974, 3.525], [1.756, 1.246, 6.837], [2.285, 10.972, 5.969], [14.717, 0.389, 15.112], [10.46, 10.554, 12.104], [9.059, 5.293, 1.66], [2.583, 13.712, 15.128], [13.974, 13.104, 6.949], [5.547, 4.857, 8.498], [5.094, 8.149, 14.71], [1.83, 8.599, 3.77], [3.312, 1.545, 14.521], [9.122, 10.764, 5.054], [13.301, 2.164, 1.596], [13.523, 3.564, 7.523], [8.429, 10.2, 2.273], [11.425, 0.033, 12.541], [10.856, 0.364, 0.035], [0.927, 10.537, 12.865], [14.346, 12.726, 12.783], [11.599, 7.566, 0.634], [13.511, 12.971, 1.53], [7.132, 12.127, 10.498], [10.625, 3.784, 3.417], [8.985, 1.397, 3.302], [8.884, 2.363, 0.065], [5.356, 2.066, 1.24], [7.932, 13.377, 5.58], [9.048, 8.727, 14.738], [14.042, 6.206, 1.793], [4.974, 5.443, 0.414], [0.261, 3.256, 3.175], [9.136, 13.093, 8.485], [14.264, 9.439, 10.398], [3.87, 12.435, 4.186], [9.238, 6.637, 9.144], [4.614, 5.689, 4.571], [1.978, 10.946, 0.393], [11.916, 11.608, 14.51], [13.139, 1.743, 5.367], [9.098, 12.755, 1.397], [5.58, 10.743, 12.875], [0.132, 10.785, 2.756], [13.93, 0.1, 9.617], [11.549, 15.032, 6.623], [3.056, 5.758, 12.047], [14.775, 4.778, 10.456], [6.157, 9.148, 5.918], [12.328, 11.537, 10.269], [12.323, 5.987, 11.455], [7.06, 14.036, 2.927], [2.363, 5.659, 1.35], [1.57, 5.232, 7.249], [12.238, 4.466, 13.791], [4.091, 7.445, 6.826], [1.643, 14.842, 4.495], [2.406, 3.548, 9.367], [11.073, 3.183, 8.939], [7.831, 5.528, 7.067], [9.64, 2.073, 6.899], [12.398, 7.597, 8.213], [4.361, 14.373, 8.282], [9.066, 2.732, 12.423]]}}, "run_times": ["melt and quench on a learned NEP in LAMMPS, and an anneal on PET-MAD-S 1.6, 6 runs (100 atoms): 662 to 1,241 s each on 4 vCPUs (AMD EPYC, Intel Xeon).", "r²SCAN+rVV10 relaxation in VASP, 6 runs (100 atoms): 505 to 3,988 s each on 16 vCPUs (AMD EPYC, Intel Xeon).", "a step, with no result, 4 runs: 94 to 13,613 s each on 16 vCPUs (AMD EPYC, Intel Xeon).", "r²SCAN+rVV10 elastic constants in VASP, 6 runs (100 atoms): 1,492 to 2,613 s each on 16 vCPUs (AMD EPYC, Intel Xeon).", "HSE06 levels in VASP, 4 runs (100 atoms): 228 to 291 s each on 16 vCPUs (AMD EPYC).", "r²SCAN optical spectrum in VASP, 4 runs (100 atoms): 650 to 1,007 s each on 16 vCPUs (AMD EPYC, Intel Xeon)."]}